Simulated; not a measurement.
{"title": "Ag dissolved in WSi₂", "series": ["Ag in silicides, between the sites", "Ag in silicides, on a metal's site", "Ag in silicides, on a non-metal's site", "Guests in WSi₂, between the sites", "Guests in WSi₂, on the Si site", "Guests in WSi₂, on the W site"], "method": "Plane-wave PAW DFT in our DFT code, in a neutral periodic cell of the ideal crystal, of fixed size, at 0 K, with no zero-point energy or spin–orbit coupling. The learned potential PET-OMat-S 1.0 proposed starting structures, and gives none of the values. r²SCAN relaxed them with quicker settings: a 2×2×2 k-mesh, a smearing of 0.2 eV, coarser grids, larger cores for a host's late metals, and plane waves that fade out around 390 eV. r²SCAN's energies are single points at those structures, on a 5×5×5 mesh (interpolated from a coarser one) with that cutoff at 450 eV and a search for lower electronic and magnetic states, and are extrapolated from a smearing of 0.1 eV to none. PBEsol, RPBE and optB86b-vdW gave single points on the coarse mesh, with spin only where r²SCAN has moments and with those structures stretched to each one's own lattice, and take r²SCAN's correction for the mesh.", "definitions": "A solution energy is that of putting one guest atom in the crystal, and is positive where that costs energy. The guest comes from face-centred cubic Ag. A removed host atom goes to a reservoir at either of two limits. Each is where the host meets that pure element (body-centred cubic W; diamond-cubic Si) or, if that comes first, where the other element's vacancies cost nothing. Each method has its own limits, which are named as in r²SCAN. These are outer bounds, which ignore antisites, the host's other compounds and any that the guest would form. A relaxation volume is by how much the defect would swell the crystal at a fixed shape (which the bulk modulus also assumes), from the cell's pressure. The strain energy is roughly what that swelling would take off the solution energy, and hasn't been taken off. A route's highest saddle includes the making of any vacancy, and so is its activation energy in equilibrium, along its easiest direction. Routes and sites that aren't listed aren't compared, and may be lower.", "known_errors": "These solution energies haven't been checked against measurements. Interstitials' barriers in compounds haven't been checked against measurements. In compounds, activation energies were on average 51% off the measured ones, and 9 of 10 were too high. That misses our mark for the values. In tests, a final mesh 1.6 times as dense moved 9 solution energies by 0.03 eV on average (0.9% of their size, and 0.06 eV at most). Cells of twice the size moved 15 solution energies by 0.05 eV on average (1.4% of their size, and 0.19 eV at most). VASP in our DFT code's place moved 9 solution energies by 0.01 eV on average (0.3% of their size, and 0.03 eV at most).", "doubts": ["Some of these results are doubtful; see the notes after them."], "host": {"name": "WSi₂", "structure": "tetragonal MoSi₂ type", "space_group": "I4/mmm (139)", "r²SCAN lattice constants, Å": [3.212, 3.212, 7.804], "r²SCAN bulk modulus, GPa": 234, "supercell": "192 sites, at least 15.03 Å from their images", "formation energy, eV per atom": {"r²SCAN": -0.31, "PBEsol": -0.45, "RPBE": -0.3, "optB86b-vdW": -0.31}, "r²SCAN mean Bader charges, e": {"W": 0.09, "Si": -0.05}, "r²SCAN chemical potentials, in eV from the pure elements'": {"W-rich": {"W": 0.0, "Si": -0.47}, "Si-rich": {"W": -0.93, "Si": 0.0}}}, "sites": {"on the W site": {"solution energy, eV": {"against pure W": {"r²SCAN": 4.24, "PBEsol": 3.78, "RPBE": 3.78, "optB86b-vdW": 3.72}, "W-rich": {"r²SCAN": 4.24, "PBEsol": 3.78, "RPBE": 3.78, "optB86b-vdW": 3.72}, "Si-rich": {"r²SCAN": 3.3, "PBEsol": 2.44, "RPBE": 2.87, "optB86b-vdW": 2.79}}, "agreement": "r²SCAN, PBEsol, RPBE and optB86b-vdW put its value against pure W from 3.72 to 4.24 eV, a spread of 12% of r²SCAN's value.", "in r²SCAN": {"guest's nearest atoms' distances, Å": {"Si": [2.67, 2.67, 2.67, 2.67, 2.67, 2.67, 2.68, 2.68, 2.69, 2.69], "W": [3.22, 3.23, 3.23, 3.24]}, "guest's Bader charge, e": -0.22, "guest's Bader volume, Å³": 15.0, "guest's moment, μB": 0.0, "relaxation volume, Å³": 6.1, "those distances in the perfect crystal, Å": {"Si": [2.61, 2.61, 2.61, 2.61, 2.61, 2.61, 2.61, 2.61, 2.61, 2.61], "W": [3.21, 3.21, 3.21, 3.21]}, "guest's distance from the site, Å": 0.01, "largest move of a host atom, Å": 0.08, "strain energy of the fixed cell, eV": 0.01, "atoms around the guest (x y z from it, Å)": "Si -1.65 -1.65 -1.30; Si -1.65 -1.65 1.30; Si -1.65 1.66 1.30; Si -1.65 1.66 -1.30; Si 1.66 -1.65 -1.30; Si 1.66 -1.65 1.29; Si 1.66 1.66 -1.29; Si 1.66 1.66 1.29; Si 0.01 0.00 2.69; Si 0.01 0.00 -2.69; W -3.22 0.00 0.00; W 0.01 -3.23 0.00; W 0.01 3.23 0.00; W 3.24 0.00 0.00"}}, "on the Si site": {"solution energy, eV": {"against pure Si": {"r²SCAN": 2.84, "PBEsol": 2.7, "RPBE": 2.61, "optB86b-vdW": 2.52}, "W-rich": {"r²SCAN": 2.37, "PBEsol": 2.03, "RPBE": 2.15, "optB86b-vdW": 2.06}, "Si-rich": {"r²SCAN": 2.84, "PBEsol": 2.7, "RPBE": 2.61, "optB86b-vdW": 2.52}}, "agreement": "r²SCAN, PBEsol, RPBE and optB86b-vdW put its value against pure Si from 2.52 to 2.84 eV, a spread of 11% of r²SCAN's value.", "in r²SCAN": {"guest's nearest atoms' distances, Å": {"Si": [2.57, 2.58, 2.58, 2.58, 2.58, 3.18, 3.18, 3.18, 3.18], "W": [2.7, 2.75, 2.75, 2.75, 2.75]}, "guest's Bader charge, e": -0.42, "guest's Bader volume, Å³": 14.3, "guest's moment, μB": 0.0, "relaxation volume, Å³": 6.7, "those distances in the perfect crystal, Å": {"Si": [2.58, 2.63, 2.63, 2.63, 2.63, 3.21, 3.21, 3.21, 3.21], "W": [2.61, 2.61, 2.61, 2.61, 2.61]}, "guest's distance from the site, Å": 0.04, "largest move of a host atom, Å": 0.13, "strain energy of the fixed cell, eV": 0.01, "atoms around the guest (x y z from it, Å)": "Si 0.00 0.00 2.57; Si 1.58 1.58 -1.28; Si -1.58 1.58 -1.28; Si 1.58 -1.58 -1.28; Si -1.58 -1.58 -1.28; W 0.00 0.00 -2.70; W 1.68 -1.68 1.38; W -1.68 -1.68 1.38; W -1.68 1.68 1.38; W 1.68 1.68 1.38; Si -3.17 0.00 0.05; Si 0.00 -3.18 0.05; Si 0.00 3.18 0.05; Si 3.18 0.00 0.05"}}, "added, as an interstitial": {"solution energy, eV": {"r²SCAN": 7.3, "PBEsol": 6.9, "RPBE": 6.92, "optB86b-vdW": 6.73}, "agreement": "r²SCAN, PBEsol, RPBE and optB86b-vdW put it from 6.73 to 7.30 eV, a spread of 8% of r²SCAN's value.", "in r²SCAN": {"form": "The guest lies off the sites, 1.74 Å from the nearest.", "guest's nearest atoms' distances, Å": {"Si": [2.21, 2.21, 2.21, 2.21], "W": [2.65, 2.65, 2.65, 2.65]}, "guest's Bader charge, e": -1.96, "guest's Bader volume, Å³": 17.4, "guest's moment, μB": 0.0, "relaxation volume, Å³": 26.5, "atoms around the guest (x y z from it, Å)": "Si 0.00 2.10 -0.68; Si -2.10 0.00 0.68; Si 2.10 0.00 0.68; Si 0.00 -2.10 -0.68; W 0.00 -1.72 2.02; W 0.00 1.72 2.02; W 1.71 0.00 -2.02; W -1.72 0.00 -2.02", "strain energy of the fixed cell, eV": 0.2}}}, "compared": {"W-rich": {"lowest of these sites": {"r²SCAN": "Si site", "PBEsol": "Si site", "RPBE": "Si site", "optB86b-vdW": "Si site"}, "each route's highest saddle over the guest on its lowest site, eV": {"as an interstitial": {"r²SCAN": 7.66, "PBEsol": 7.67, "RPBE": 7.34, "optB86b-vdW": 7.32}, "by W vacancies": {"r²SCAN": 11.85, "PBEsol": 11.5, "RPBE": 10.68, "optB86b-vdW": 10.86}, "by Si vacancies": {"r²SCAN": 2.6, "PBEsol": 2.52, "RPBE": 2.19, "optB86b-vdW": 2.32}}, "lowest of these routes": {"r²SCAN": "by Si vacancies", "PBEsol": "by Si vacancies", "RPBE": "by Si vacancies", "optB86b-vdW": "by Si vacancies"}}, "Si-rich": {"lowest of these sites": {"r²SCAN": "Si site", "PBEsol": "W site", "RPBE": "Si site", "optB86b-vdW": "Si site"}, "each route's highest saddle over the guest on its lowest site, eV": {"as an interstitial": {"r²SCAN": 7.19, "PBEsol": 7.26, "RPBE": 6.89, "optB86b-vdW": 6.86}, "by W vacancies": {"r²SCAN": 9.51, "PBEsol": 8.41, "RPBE": 8.4, "optB86b-vdW": 8.55}, "by Si vacancies": {"r²SCAN": 3.07, "PBEsol": 3.45, "RPBE": 2.64, "optB86b-vdW": 2.78}}, "lowest of these routes": {"r²SCAN": "by Si vacancies", "PBEsol": "by Si vacancies", "RPBE": "by Si vacancies", "optB86b-vdW": "by Si vacancies"}}}, "notes_on_the_results": {"doubts": ["In r²SCAN the guest and a vacancy on the Si sites still repel by 0.52 eV when 4.54 Å apart. If that comes from the cell's size, that site's solution, binding and activation energies are off by up to as much.", "The route as an interstitial has doubts, which its own record lists.", "The route by W vacancies has doubts, which its own record lists.", "The route by Si vacancies has doubts, which its own record lists."]}, "run_times": ["r²SCAN relaxation of the perfect supercell, in our DFT code (192 atoms): 130 s on 16 vCPUs (AMD EPYC).", "r²SCAN single points at the full cutoff, on the fine mesh with a search for lower electronic states, and on the coarse mesh, in our DFT code, 6 runs (192 to 193 atoms): 738 to 1,083 s each on 32 vCPUs (AMD EPYC, Intel Xeon).", "single points in PBEsol, RPBE, optB86b-vdW, in our DFT code, 4 runs (192 to 193 atoms): 273 to 1,326 s each on 8 vCPUs (AMD EPYC).", "relaxations of a reference crystal or molecule in each functional, in our DFT code, 8 runs (1 to 8 atoms): 5 to 49 s each on 8 vCPUs (AMD EPYC, Intel Xeon).", "a search for single sites' forms with the learned potential PET-OMat-S 1.0, which only proposes structures, 2 runs (192 atoms): 52 to 77 s each on 4 vCPUs (AMD EPYC, Intel Xeon).", "r²SCAN relaxations of one site, in our DFT code, 2 runs (192 atoms): 175 to 214 s each on 8 vCPUs (AMD EPYC).", "a search for forms and paths with the learned potential PET-OMat-S 1.0, which only proposes structures (193 atoms): 1,181 s on 8 vCPUs (AMD EPYC).", "a stretch of the search for the lowest path, which is many r²SCAN relaxations and elastic bands, in our DFT code, 3 runs (193 atoms): 1,312 to 2,940 s each on 16 vCPUs (AMD EPYC)."]}